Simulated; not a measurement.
{"formula": "CaSc2VO6", "space_group": "P1", "property": "effective masses", "method": {"name": "r²SCAN+U without spin–orbit coupling or phonons, as the bare bands' conductivity masses, averaged over each edge's carriers at 300 K", "program": "The DFT code and BoltzTraP2 26.3.1"}, "notes": ["A carrier's mass is the harmonic mean over directions.", "The distance to the next band is the least at one k-point, among the states within 0.1 eV of the edge.", "A density-of-states mass is that of one band with both spins which would hold as many carriers.", "The moments are held in their order, which a real crystal may have lost at 300 K. Another order, even of nearly the same energy, can halve or double a heavy mass.", "These masses can depend strongly on the U, and with the same U two codes differed by a quarter in one of our tests. Real carriers in such a crystal may hop as small polarons, which are left out.", "Coordinates of k are in the reciprocal axes of the conventional cell.", "The remaining notes are on the crystal's structure and ground state.", "r²SCAN+U can choose the wrong magnetic order, or give one to a crystal that really has none.", "A U can give moments to a compound with one d electron that really has none, as it does the metal SrVO₃, and VO₂, whose ions really pair."], "caution": "Some of these results are doubtful; see the notes after them.", "values": {"electron_mass_mₑ": 13, "electron_masses_by_direction_mₑ": {"at 13° from c": 8.2, "at 13° from the normal to the bc plane": 12, "at 19° from the normal to the ac plane": 28}, "electron_density_of_states_mass_mₑ": 10, "effective_density_of_conduction_states_at_300_K_per_cm3": 8.5e+20, "conduction_bottom_at": "zone-boundary point k = (0, 0.5, 0)", "distance_to_the_next_conduction_band_of_its_spin_eV": 0.01, "distance_to_the_conduction_bottom_of_the_other_spin_eV": 0.69, "hole_mass_mₑ": 12, "hole_masses_by_direction_mₑ": {"at 15° from [01−1]": 8.8, "at 21° from [1−10]": 11, "at 9° from [101]": 22}, "hole_density_of_states_mass_mₑ": 6.9, "effective_density_of_valence_states_at_300_K_per_cm3": 4.5e+20, "valence_top_at": "zone-boundary point k = (0.5, 0, 0)", "distance_to_the_next_valence_band_of_its_spin_eV": 1.43, "distance_to_the_valence_top_of_the_other_spin_eV": 1.46}, "structure": {"cell": {"a": 5.295, "b": 5.345, "c": 5.648, "alpha": 61.93, "beta": 62.82, "gamma": 60.61}, "sites": [["Ca", "1a", 0, 0, 0], ["Sc", "1a", 0.217, 0.2121, 0.3458], ["Sc", "1a", 0.7186, 0.7298, 0.8235], ["V", "1a", 0.5182, 0.527, 0.4357], ["O", "1a", 0.1313, 0.7916, 0.6227], ["O", "1a", 0.3564, 0.5729, 0.1585], ["O", "1a", 0.4289, 0.1395, 0.6307], ["O", "1a", 0.5697, 0.912, 0.1523], ["O", "1a", 0.7698, 0.4417, 0.6241], ["O", "1a", 0.9065, 0.3618, 0.1507]], "relaxed_in": "r²SCAN+U (U = 1 eV on V)", "starting_structure": "a calculated one from the Alexandria database"}, "ground_state": {"method": "r²SCAN+U", "program": "dft", "energy_above_hull_meV_per_atom": 94, "magnetic_order": "ferromagnetic", "kind_of_order_is_decided_in_this_method": false}, "notes_on_the_results": {"notes": ["The gap of these bands, 1.40 eV, is well under HSE06's, 3.05, but HSE06 can overstate the gaps of such compounds, so either may be the nearer.", "The remaining notes are on the crystal's structure and ground state.", "The magnetic order is undecided, since the lowest states are too close to rank with confidence.", "The gap depends on the order: in r²SCAN+U and on the same k-points, another state, with opposed spins and no net moment, has a gap that is 0.10 eV wider."], "on_the_method": {"known_error": "We have no test on magnets or on bands as narrow as its electrons' and holes', whose masses depend strongly on the functional and the U, and whose real carriers often hop as small polarons."}}, "run_times": {"this_property": ["r²SCAN+U single point with band energies, 4 runs (10 atoms, 392 k-points, spin-polarised): from 44 s (bands at 260 k-points) to 49 s (bands at 320 k-points) on 16 vCPUs (AMD EPYC), summing to 3.0 min.", "BoltzTraP2, band interpolation and Boltzmann transport (10 atoms, 3 bands, 534 irreducible k-points): 6 s on 4 vCPUs (AMD EPYC).", "Together these used 49 vCPU-minutes."]}}